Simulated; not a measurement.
{"formula": "Co4ZnGa3", "space_group": "P4/mmm", "property": "phonon-limited electrical resistivity", "method": {"name": "An attempt at harmonic phonons and their coupling to each spin's electrons by linear response in PBEsol, without spin–orbit coupling", "program": "dft", "known_error": "It leaves out magnons and disorder of the spins, and in our tests it gave 0.24 to 0.79 times the measured resistivities of seven magnets that are ordered at 300 K, and Fe's current a polarisation of 21%, against 77% measured in a film (arXiv:2412.20531)."}, "notes": ["It's in PBEsol since we don't run r²SCAN's linear response on magnets.", "The remaining notes are on the crystal's structure and ground state.", "r²SCAN puts the magnetic metals Cr, Fe and Co too low in energy beside many of their compounds, so one that has been made can seem unstable, most of all where that element is among its competing phases.", "r²SCAN can give a metal moments that are too large, or that the real one lacks, and can choose the wrong order."], "caution": "The crystal's structure or ground state is in some doubt; see the notes after the results.", "structure": {"cell": {"a": 2.883, "c": 11.263}, "sites": [["Co", "2g", 0, 0, 0.1284], ["Co", "2g", 0, 0, 0.3759], ["Zn", "1c", 0.5, 0.5, 0], ["Ga", "1d", 0.5, 0.5, 0.5], ["Ga", "2h", 0.5, 0.5, 0.2478]], "relaxed_in": "r²SCAN", "starting_structure": "a calculated one from the Alexandria database"}, "values": {"resistivity_300K_microohm_cm": null}, "ground_state": {"method": "r²SCAN", "program": "dft", "energy_above_hull_meV_per_atom": 24, "magnetic_order": "antiferromagnetic"}, "notes_on_the_results": {"notes": ["No value is given. PBEsol loses its moments, so the response would be of another state than the ground state's. Either state may be the real one.", "The remaining notes are on the crystal's structure and ground state.", "In its magnetic order, a distortion strains the crystal by up to 2.2%, which is averaged out in the structure that is given."]}, "run_times": {"this_property": ["PBEsol single point, 2 runs (16 atoms): 20 s (60 k-points, spin-polarised) and 37 s (432 k-points) on 4 vCPUs (Intel Xeon).", "PBEsol single point (16 atoms, 432 k-points, spin-polarised): 25 s on 16 vCPUs (Intel Xeon).", "PBEsol relaxation (16 atoms, 200 k-points, spin-polarised, 7 steps): 32 s on 16 vCPUs (Intel Xeon).", "Together these used 19 vCPU-minutes."]}}